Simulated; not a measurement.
{"formula": "Rb2LiAlSb2", "space_group": "Ibam", "property": "Bader charges", "method": {"name": "r²SCAN+rVV10, with Bader's analysis of the density", "program": "our DFT code", "known_error": "In our tests on over 100 crystals, our DFT code's and VASP's mean charges of an element differed by 0.01 e in the median, and by about 0.3 e at most, in perchlorates, where our DFT code's match a calculation with all the electrons."}, "notes": ["A Bader charge is not an oxidation state: in a salt it's usually smaller, and in an alloy it also counts how the atoms share the space.", "Our own script averages the atoms' charges, and gives any maximum of the density on a bond between two like atoms of a non-metal or metalloid to those atoms.", "The values leave out spin–orbit coupling.", "The remaining notes are on the crystal's structure and ground state.", "The gap in r²SCAN+rVV10 is typically 20 to 30% too narrow, by our tests.", "With spin–orbit coupling a gap in r²SCAN+rVV10 is usually too narrow, so it needn't be nearer the real one than the gap without."], "values": {"mean_charges_e": {"Rb": 0.72, "Li": 0.87, "Al": 1.63, "Sb": -1.98}, "mean_basin_volumes_Å3": {"Rb": 31.2, "Li": 4.3, "Al": 10.9, "Sb": 56.4}}, "structure": {"cell": {"a": 6.831, "b": 16.36, "c": 6.815}, "sites": [["Rb", "8j", 0.2317, 0.172, 0], ["Li", "4a", 0, 0, 0.25], ["Al", "4b", 0.5, 0, 0.25], ["Sb", "8j", 0.2258, 0.4092, 0]], "relaxed_in": "r²SCAN+rVV10", "starting_structure": "a calculated one from the Open Quantum Materials Database"}, "ground_state": {"method": "r²SCAN+rVV10", "program": "our DFT code", "energy_above_hull_meV_per_atom": 0, "magnetic_order": "none"}, "run_times": {"this_property": ["Our DFT code, r²SCAN+rVV10 single point with Bader charges (12 atoms, 120 k-points): 66 s on 4 vCPUs (Intel Xeon)."]}}